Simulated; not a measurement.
{"material": "amorphous Y₀.₉Ga₀.₁O₁.₅ on monolayer MoS₂", "family": "amorphous insulators on monolayer channels", "design": {"channel": "MoS2", "host": "Y", "guest": "Ga", "share": 0.1, "nitrogen": 0}, "what": "one periodic stack of partly crystallised Y₀.₉Ga₀.₁O₁.₅ and monolayer MoS₂, with two interfaces", "formula": "Ga4Mo12Y40H8O70S24", "method": "A stack is periodic, with one perfect trigonal prismatic sheet of 12 formula units between the two faces of a film of the insulator. The film was melted and quenched alone by the learned potential PET-MAD, with every mass set to 25 u, and four hydrogens on each face, which extra anions balance (two H₂O in an oxide). Restraints kept it within 21 Å, the anions apart, and each hydrogen on an anion near its face. That potential, with D3's dispersion, laid the sheet on the film and set the stack's height. Then r²SCAN+rVV10 relaxed its atoms for up to about eight steps at Γ, and r²SCAN at one other k-point lined up the sheet and the film's middle by the potentials at their atoms. The insulator's edges are medians over 6 cells of the glass alone, which PET-MAD quenched and r²SCAN relaxed. They are from PBE0 with 1/ε∞ of exact exchange, in one snapshot of PET-MAD's zero-point and 300 K vibrations. The sheet is cut from the 2H crystal, as r²SCAN+rVV10 relaxes that. Its edges are the free sheet's in HSE06, each moved as spin–orbit coupling moves r²SCAN's. The code is our DFT code, but for the crystal, the spin–orbit shifts and the glass's ε∞, which are VASP's.", "check_against_measurements": {"summary": "This method failed its check, against 20 barriers for holes by photoemission on MoS₂ and WS₂ of one or more layers. A change of insulator was 1.31 eV off (root mean square), where 0.5 was allowed and predicting no change gives 1.28. The values were 1.0 eV off, and the worst, one each of TiO₂ and ZnO, 2.5 eV. Three changes of channel on silica were 0.95 eV off, against 0.57. Six conduction edges by internal photoemission were from 0.4 eV too low to 1.4 eV too high. These figures are from before hydrogen was tethered to the anions in the melt. The channel's gap, which the barrier for electrons subtracts, is unchecked, as are the density, the permittivity and the bonds.", "properties": {}}, "caveats": ["The barriers rest on the dipoles of the film's faces, which the potential and the assumed amount of hydrogen set, and the standard errors leave that out. The potential feels no long-range field, and nothing keeps a film unpolarised. So a stack's barriers are for the film's middle, between faces whose own can differ by 2 eV. An insulator that is grown on a sheet may meet it quite differently, and its screening of the sheet's gap isn't included.", "A stack has a gap if r²SCAN gives it over 0.3 eV at its one k-point. The others are averaged in, and the mean is unsound if they are the majority.", "By our own rule, a cell is partly crystallised if its cations' strongest Bragg peak is over half a perfect crystal's. Glassy ones have 0.15 to 0.4 of it, and some lie between.", "The hybrid's gaps of these glasses can miss those of real films by about 2 eV either way. Silica's is 9.9 eV against a measured 8.9 (Afanas'ev and Stesmans, 2000).", "The quick quench leaves defects in some films, such as molecules of water, or silicon with under four anions."], "this_stack": {"electron_barrier_ev": 3.177, "hole_barrier_ev": 0.404, "r2scan_gap_at_one_k_point_ev": 1.171}, "mean_of_all_stacks": {"electron_barrier_ev": 3.301, "hole_barrier_ev": 0.289, "percent_with_a_gap": 100.0}, "partly_crystallised": true, "strongest_bragg_peak_of_the_cations": 0.61, "closest_pair_across_without_hydrogen": {"atoms": "S–O", "angstrom": 2.98}, "hydrogens_on_no_anion": 0, "oxygens_with_two_or_more_hydrogens": 0, "quench_ps": 14.7, "structure_from_learned_potential": {"lattice_angstrom": [[11.0, 0.0, 0.0], [-5.5, 9.526, 0.0], [0.0, 0.0, 25.394]], "sites_fractional": [["Mo", 0.1665, 0.6801, 0.0588], ["S", 0.8347, 0.3473, 0.9974], ["S", 0.8345, 0.3483, 0.1199], ["Mo", 0.3327, 0.0119, 0.0581], ["S", 0.0004, 0.6799, 0.9972], ["S", 0.9999, 0.6798, 0.12], ["Mo", 0.1671, 0.1798, 0.0584], ["S", 0.832, 0.847, 0.9979], ["S", 0.8322, 0.8463, 0.1201], ["Mo", 0.334, 0.5144, 0.0595], ["S", 0.9999, 0.1794, 0.9976], ["S", 0.001, 0.1801, 0.1198], ["Mo", 0.4991, 0.8469, 0.059], ["S", 0.1677, 0.5144, 0.9981], ["S", 0.1668, 0.514, 0.1202], ["Mo", 0.5002, 0.3472, 0.0582], ["S", 0.164, 0.0107, 0.9976], ["S", 0.167, 0.0129, 0.1195], ["Mo", 0.6661, 0.681, 0.0592], ["S", 0.334, 0.3491, 0.9979], ["S", 0.3341, 0.3465, 0.1197], ["Mo", 0.8325, 0.013, 0.059], ["S", 0.4998, 0.6805, 0.9978], ["S", 0.5001, 0.6817, 0.1208], ["Mo", 0.6672, 0.1804, 0.0586], ["S", 0.333, 0.8454, 0.9974], ["S", 0.3321, 0.8469, 0.1199], ["Mo", 0.8352, 0.5142, 0.0585], ["S", 0.5001, 0.1802, 0.9972], ["S", 0.4988, 0.1799, 0.1192], ["Mo", 0.9984, 0.8448, 0.0588], ["S", 0.6687, 0.516, 0.9977], ["S", 0.6673, 0.5134, 0.1195], ["Mo", 0.0007, 0.3471, 0.0589], ["S", 0.6663, 0.0129, 0.9976], ["S", 0.6659, 0.0137, 0.1199], ["O", 0.3388, 0.9034, 0.544], ["Y", 0.0034, 0.7085, 0.7651], ["O", 0.301, 0.0532, 0.2774], ["Y", 0.3939, 0.829, 0.4057], ["O", 0.032, 0.838, 0.3422], ["Y", 0.9623, 0.0342, 0.7278], ["Y", 0.3288, 0.0103, 0.7439], ["O", 0.3378, 0.9591, 0.3623], ["O", 0.8316, 0.7919, 0.4536], ["O", 0.9024, 0.0565, 0.5245], ["Y", 0.6326, 0.5885, 0.4872], ["O", 0.4989, 0.3482, 0.4862], ["O", 0.1899, 0.5809, 0.6653], ["O", 0.5863, 0.379, 0.8757], ["O", 0.6768, 0.1919, 0.2358], ["O", 0.6697, 0.7013, 0.6421], ["O", 0.578, 0.4534, 0.7166], ["Y", 0.3304, 0.3434, 0.7212], ["Y", 0.0251, 0.9565, 0.5064], ["O", 0.6503, 0.9655, 0.6751], ["Y", 0.838, 0.3326, 0.3971], ["O", 0.5506, 0.6298, 0.4107], ["O", 0.1207, 0.3139, 0.6585], ["Y", 0.221, 0.0962, 0.6256], ["O", 0.4611, 0.6414, 0.7113], ["O", 0.1307, 0.1071, 0.44], ["Y", 0.8447, 0.4483, 0.5691], ["Y", 0.0202, 0.3198, 0.8076], ["Y", 0.4673, 0.7977, 0.5305], ["Y", 0.7478, 0.1025, 0.491], ["Y", 0.2015, 0.7963, 0.294], ["O", 0.4218, 0.2818, 0.3771], ["Y", 0.5228, 0.0694, 0.3026], ["Y", 0.3591, 0.3869, 0.8487], ["Y", 0.7121, 0.855, 0.3957], ["Ga", 0.0386, 0.1839, 0.4045], ["O", 0.1515, 0.9035, 0.8034], ["O", 0.5722, 0.9131, 0.3465], ["O", 0.7581, 0.2309, 0.8243], ["O", 0.376, 0.3523, 0.6319], ["O", 0.7864, 0.5772, 0.7999], ["O", 0.5843, 0.1729, 0.7268], ["O", 0.4424, 0.5646, 0.5298], ["O", 0.8725, 0.3384, 0.495], ["Y", 0.2876, 0.4912, 0.611], ["Y", 0.0817, 0.0012, 0.8582], ["Y", 0.7268, 0.6211, 0.8767], ["Y", 0.4851, 0.7406, 0.2897], ["O", 0.5506, 0.5946, 0.8319], ["O", 0.8469, 0.2771, 0.6193], ["O", 0.969, 0.9313, 0.2279], ["O", 0.2822, 0.7053, 0.476], ["Y", 0.8785, 0.7549, 0.274], ["O", 0.7545, 0.9, 0.7679], ["O", 0.6041, 0.0394, 0.5567], ["O", 0.9701, 0.3777, 0.3241], ["Y", 0.4676, 0.1397, 0.5297], ["O", 0.4185, 0.742, 0.6126], ["O", 0.5897, 0.8882, 0.4584], ["Y", 0.6682, 0.6777, 0.7526], ["Y", 0.6107, 0.1244, 0.6409], ["Y", 0.6256, 0.3463, 0.7824], ["Y", 0.2861, 0.3198, 0.492], ["O", 0.9011, 0.7951, 0.7172], ["O", 0.697, 0.7432, 0.3181], ["O", 0.1865, 0.7975, 0.71], ["O", 0.1607, 0.3861, 0.8804], ["Y", 0.9434, 0.6944, 0.4106], ["Y", 0.8922, 0.7635, 0.6316], ["Y", 0.1876, 0.4394, 0.3407], ["O", 0.6813, 0.281, 0.3361], ["O", 0.9837, 0.0071, 0.6338], ["O", 0.3918, 0.512, 0.3009], ["Ga", 0.5615, 0.7798, 0.6604], ["O", 0.1056, 0.8334, 0.4634], ["Y", 0.6606, 0.0301, 0.763], ["O", 0.4313, 0.8835, 0.7705], ["O", 0.0452, 0.5219, 0.7668], ["O", 0.759, 0.5938, 0.5583], ["O", 0.7188, 0.4868, 0.4124], ["O", 0.1482, 0.3588, 0.546], ["O", 0.4003, 0.2624, 0.7889], ["Ga", 0.1684, 0.777, 0.518], ["O", 0.2715, 0.1819, 0.8963], ["O", 0.2043, 0.1136, 0.7101], ["O", 0.5908, 0.1681, 0.4512], ["O", 0.0109, 0.5422, 0.416], ["O", 0.2504, 0.4341, 0.7797], ["Y", 0.5566, 0.5051, 0.3446], ["Y", 0.9722, 0.1832, 0.5966], ["O", 0.369, 0.0231, 0.6461], ["O", 0.9911, 0.6341, 0.2649], ["Y", 0.8319, 0.4014, 0.271], ["O", 0.0832, 0.607, 0.5547], ["O", 0.8977, 0.208, 0.7349], ["Y", 0.2876, 0.6581, 0.7477], ["O", 0.0869, 0.8563, 0.5808], ["O", 0.6929, 0.5107, 0.2684], ["Y", 0.2334, 0.7849, 0.6283], ["O", 0.9053, 0.8165, 0.8853], ["O", 0.1629, 0.3732, 0.4272], ["O", 0.1187, 0.2043, 0.3393], ["O", 0.4064, 0.8659, 0.2558], ["O", 0.607, 0.293, 0.5889], ["O", 0.2516, 0.1365, 0.5382], ["O", 0.286, 0.6779, 0.3394], ["O", 0.8733, 0.544, 0.6505], ["Y", 0.1015, 0.4878, 0.4843], ["Y", 0.6032, 0.4695, 0.6316], ["Y", 0.9808, 0.4098, 0.6868], ["O", 0.852, 0.121, 0.4097], ["Y", 0.2205, 0.0795, 0.3589], ["O", 0.0422, 0.131, 0.8067], ["Ga", 0.5593, 0.3035, 0.4231], ["H", 0.2778, 0.0814, 0.2448], ["H", 0.6644, 0.1502, 0.2015], ["H", 0.6289, 0.482, 0.239], ["H", 0.983, 0.0179, 0.213], ["H", 0.1357, 0.3794, 0.9169], ["H", 0.5769, 0.3149, 0.9032], ["H", 0.3421, 0.1643, 0.9105], ["H", 0.7324, 0.2191, 0.8609]]}, "structure_after_r2scan": {"lattice_angstrom": [[11.0, 0.0, 0.0], [-5.5, 9.526, 0.0], [0.0, 0.0, 25.394]], "sites_fractional": [["Mo", 0.1388, 0.7043, 0.063], ["S", 0.8072, 0.3714, 0.001], ["S", 0.8072, 0.3722, 0.1241], ["Mo", 0.3056, 0.0372, 0.0619], ["S", 0.9733, 0.705, 0.0009], ["S", 0.9721, 0.705, 0.1246], ["Mo", 0.1402, 0.2039, 0.0618], ["S", 0.8066, 0.8714, 0.0004], ["S", 0.805, 0.8707, 0.124], ["Mo", 0.3062, 0.5374, 0.0626], ["S", 0.9728, 0.2044, 0.0008], ["S", 0.9735, 0.2036, 0.1237], ["Mo", 0.4716, 0.8704, 0.0624], ["S", 0.1396, 0.5382, 0.0012], ["S", 0.1398, 0.5376, 0.1244], ["Mo", 0.4729, 0.3708, 0.0618], ["S", 0.137, 0.035, 0.0008], ["S", 0.1399, 0.0378, 0.1236], ["Mo", 0.6397, 0.7059, 0.062], ["S", 0.3069, 0.3717, 0.0006], ["S", 0.3066, 0.3701, 0.1236], ["Mo", 0.8061, 0.0369, 0.0622], ["S", 0.4719, 0.7043, 0.0007], ["S", 0.4729, 0.7045, 0.1241], ["Mo", 0.6398, 0.2047, 0.0625], ["S", 0.3048, 0.8697, 0.0008], ["S", 0.3057, 0.8716, 0.1241], ["Mo", 0.8075, 0.5387, 0.0624], ["S", 0.4735, 0.2039, 0.0007], ["S", 0.4723, 0.2044, 0.1237], ["Mo", 0.9716, 0.8705, 0.0627], ["S", 0.6412, 0.5397, 0.0005], ["S", 0.6394, 0.5382, 0.1234], ["Mo", 0.9736, 0.3714, 0.0626], ["S", 0.6389, 0.0374, 0.0009], ["S", 0.6389, 0.0363, 0.1231], ["O", 0.3484, 0.8986, 0.5421], ["Y", 0.0108, 0.6995, 0.7606], ["O", 0.3066, 0.0436, 0.276], ["Y", 0.4025, 0.8212, 0.4049], ["O", 0.04, 0.8316, 0.3399], ["Y", 0.9715, 0.0259, 0.7266], ["Y", 0.3365, 0.0028, 0.7424], ["O", 0.3454, 0.951, 0.361], ["O", 0.8396, 0.7853, 0.4521], ["O", 0.9104, 0.0484, 0.5234], ["Y", 0.6397, 0.5814, 0.4855], ["O", 0.5068, 0.3416, 0.4836], ["O", 0.1984, 0.5732, 0.6645], ["O", 0.5975, 0.3768, 0.8776], ["O", 0.6886, 0.1852, 0.2361], ["O", 0.6761, 0.6942, 0.6418], ["O", 0.5839, 0.4442, 0.7147], ["Y", 0.337, 0.3362, 0.7195], ["Y", 0.0338, 0.9499, 0.5047], ["O", 0.6553, 0.9572, 0.6747], ["Y", 0.8475, 0.3256, 0.3967], ["O", 0.5576, 0.6248, 0.4079], ["O", 0.1278, 0.3057, 0.6573], ["Y", 0.2291, 0.0891, 0.6239], ["O", 0.4684, 0.6344, 0.7109], ["O", 0.1391, 0.1006, 0.4382], ["Y", 0.8541, 0.4419, 0.5688], ["Y", 0.0265, 0.3108, 0.8066], ["Y", 0.4769, 0.7929, 0.5295], ["Y", 0.7576, 0.0962, 0.4897], ["Y", 0.2106, 0.7892, 0.2932], ["O", 0.431, 0.2744, 0.374], ["Y", 0.5307, 0.0632, 0.3028], ["Y", 0.3638, 0.38, 0.8468], ["Y", 0.7218, 0.85, 0.3945], ["Ga", 0.0477, 0.1774, 0.4022], ["O", 0.1513, 0.8936, 0.802], ["O", 0.5808, 0.9082, 0.3456], ["O", 0.7661, 0.2251, 0.8233], ["O", 0.3814, 0.3445, 0.6302], ["O", 0.7955, 0.5739, 0.7979], ["O", 0.5901, 0.1645, 0.7265], ["O", 0.451, 0.5563, 0.529], ["O", 0.8814, 0.3316, 0.4944], ["Y", 0.2928, 0.4833, 0.6088], ["Y", 0.0851, 0.991, 0.8578], ["Y", 0.7362, 0.6158, 0.8733], ["Y", 0.4942, 0.7354, 0.2892], ["O", 0.5571, 0.5847, 0.8303], ["O", 0.8538, 0.2704, 0.6189], ["O", 0.9808, 0.9256, 0.2237], ["O", 0.2921, 0.6981, 0.4749], ["Y", 0.8882, 0.7486, 0.2733], ["O", 0.7631, 0.8921, 0.7674], ["O", 0.6139, 0.0341, 0.5554], ["O", 0.9797, 0.3719, 0.3232], ["Y", 0.4778, 0.1338, 0.5275], ["O", 0.4247, 0.7347, 0.6114], ["O", 0.5989, 0.8822, 0.457], ["Y", 0.6762, 0.6712, 0.7495], ["Y", 0.6174, 0.1173, 0.64], ["Y", 0.6313, 0.3394, 0.7802], ["Y", 0.2936, 0.3121, 0.4908], ["O", 0.9073, 0.7881, 0.7148], ["O", 0.7077, 0.739, 0.3161], ["O", 0.1972, 0.79, 0.7093], ["O", 0.1649, 0.3756, 0.8817], ["Y", 0.9504, 0.6878, 0.4092], ["Y", 0.8991, 0.7566, 0.6291], ["Y", 0.1976, 0.4323, 0.3384], ["O", 0.69, 0.276, 0.3354], ["O", 0.9924, 0.0001, 0.6328], ["O", 0.4018, 0.5067, 0.2982], ["Ga", 0.5661, 0.7714, 0.6594], ["O", 0.1141, 0.8264, 0.4615], ["Y", 0.6684, 0.022, 0.7619], ["O", 0.439, 0.8764, 0.7698], ["O", 0.0524, 0.5128, 0.7657], ["O", 0.7664, 0.5863, 0.557], ["O", 0.726, 0.4824, 0.4098], ["O", 0.1543, 0.3494, 0.5444], ["O", 0.4074, 0.2559, 0.7889], ["Ga", 0.1772, 0.7717, 0.5167], ["O", 0.2742, 0.1755, 0.898], ["O", 0.2132, 0.107, 0.7088], ["O", 0.6018, 0.1633, 0.4488], ["O", 0.0168, 0.5356, 0.4156], ["O", 0.2569, 0.4262, 0.7794], ["Y", 0.5663, 0.5003, 0.343], ["Y", 0.9777, 0.1746, 0.5959], ["O", 0.3761, 0.0146, 0.6454], ["O", 0.9998, 0.628, 0.263], ["Y", 0.8405, 0.3944, 0.2711], ["O", 0.0934, 0.6007, 0.5534], ["O", 0.906, 0.1988, 0.7344], ["Y", 0.2949, 0.6513, 0.7467], ["O", 0.0953, 0.8492, 0.5786], ["O", 0.7038, 0.5066, 0.2664], ["Y", 0.2396, 0.7759, 0.6271], ["O", 0.908, 0.8139, 0.8925], ["O", 0.1703, 0.3662, 0.4249], ["O", 0.1269, 0.196, 0.3366], ["O", 0.4159, 0.8599, 0.254], ["O", 0.6147, 0.2865, 0.5877], ["O", 0.2615, 0.1294, 0.5362], ["O", 0.2953, 0.6713, 0.3381], ["O", 0.8896, 0.5428, 0.6498], ["Y", 0.1104, 0.4815, 0.4831], ["Y", 0.6067, 0.462, 0.6287], ["Y", 0.9896, 0.4016, 0.6859], ["O", 0.8615, 0.1152, 0.4081], ["Y", 0.2295, 0.0721, 0.3585], ["O", 0.05, 0.1225, 0.8068], ["Ga", 0.5686, 0.2977, 0.4205], ["H", 0.2828, 0.0713, 0.2434], ["H", 0.676, 0.1372, 0.2032], ["H", 0.635, 0.4754, 0.2385], ["H", 0.0071, 0.0204, 0.2328], ["H", 0.1347, 0.3342, 0.916], ["H", 0.5866, 0.3081, 0.9034], ["H", 0.3501, 0.159, 0.9063], ["H", 0.7407, 0.217, 0.8599]]}, "definitions": "The barrier for holes is the channel's valence edge less the insulator's, and that for electrons is the insulator's conduction edge less the channel's. By our own rule, the glass's valence edge passes over one filled level for every 20 anions, which in oxides usually puts it 0.2 to 0.7 eV under the highest, and with nitrogen can put it further. Its conduction edge passes over up to as many empty levels that are spread over fewer than ten atoms.", "run_times": ["r²SCAN and HSE06 on the channel in our DFT code, 2 runs (3 to 12 atoms): 8 to 30 s each on 16 vCPUs (AMD EPYC, Intel Xeon).", "melt, quench and vibrations of the glass with PET-MAD, 6 runs (100 atoms): 735 to 2,559 s each on 4 vCPUs (AMD EPYC, Intel Xeon).", "r²SCAN relaxation of the glass in our DFT code, 6 runs (100 atoms): 115 to 402 s each on 16 vCPUs (AMD EPYC, Intel Xeon).", "levels of the glass in our DFT code, once with HSE06 and twice with dielectric-dependent PBE0, 6 runs (100 atoms): 218 to 368 s each on 16 vCPUs (AMD EPYC).", "melt and quench of the film with PET-MAD, 16 runs (122 atoms): 1,410 to 2,651 s each on 4 vCPUs (AMD EPYC).", "relaxation of the sheet on the film with PET-MAD and D3, 16 runs (158 atoms): 392 to 1,080 s each on 4 vCPUs (AMD EPYC).", "r²SCAN+rVV10 relaxation of the stack in our DFT code, 16 runs (158 atoms): 68 to 136 s each on 16 vCPUs (AMD EPYC, Intel Xeon)."]}